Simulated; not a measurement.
{"material": "amorphous Sn₀.₇Al₀.₃O₁.₈₅ on Si", "family": "amorphous insulators on silicon, germanium and other cubic channels", "design": {"channel": "Si", "host": "Sn", "guest": "Al", "share": 0.3, "nitrogen": 0}, "what": "one periodic stack of amorphous Sn₀.₇Al₀.₃O₁.₈₅ and Si(001), with two interfaces", "formula": "Al14Sn32O101Si88", "method": "A stack is periodic, with two abrupt interfaces on Si(001), and has no native oxide, interlayer, hydrogen or fixed charge. The insulator has just enough extra anions to take the electrons of the faces' cut bonds. The insulator was melted and quenched between the faces by the learned potential PET-MAD, with every mass set to 25 u, under restraints that keep the channel whole, its back bonds free of anions, the anions apart and the film unpolarised. Then r²SCAN relaxed it for up to about eight steps at one k-point, with the channel's inner planes held, and lined up the two sides by the potentials at their atoms. The insulator's edges are medians over 6 cells of the glass alone, which PET-MAD quenched and r²SCAN relaxed. They are from PBE0 with 1/ε∞ of exact exchange, in one snapshot of PET-MAD's zero-point and 300 K vibrations. The channel's edges are HSE06's at r²SCAN's lattice, with the valence edge raised as spin–orbit coupling raises r²SCAN's. The code is our DFT code, but for the channel's lattice and spin–orbit shift and the glass's ε∞, which are VASP's.", "check_against_measurements": {"summary": "This method failed its check, against internal photoemission from one group on 12 channels and photoemission from seven groups on silicon. Between channels, a change in the insulator's conduction edge over the channel's valence edge was 0.68 eV off (root mean square), where 0.5 was allowed and predicting no change gives 0.70. A change of insulator was 0.69 eV off for electrons, against 0.64, and 0.87 for holes, against 0.92. Without silica, both were about twice as far off as predicting no change. Against internal photoemission, the conduction edges of insulators other than silica lay 0.5 eV too low on silicon, on average, and 0.5 eV too high on germanium. Barriers for holes were 0.7 eV too high on average, and Al₂O₃'s and HfO₂'s on silicon 0.9 to 2.3 eV too high. Nine of the alloy channels weren't compared, SiGe among them. The channel's gap, which the barrier for electrons subtracts, is unchecked, as are the density, the permittivity and the bonds.", "properties": {}}, "caveats": ["The potential feels no long-range field, and it sets where the ions near the interface end up, and so the interface's dipole. Melting eight pairs again in r²SCAN moved their mean barriers by up to 0.7 eV, and the standard errors leave that out.", "A stack has a gap if r²SCAN gives it over 0.3 eV at its one k-point. The others are averaged in, and the mean is unsound if they are the majority.", "By our own rule, a cell is partly crystallised if its cations' strongest Bragg peak is over half a perfect crystal's. Glassy ones have 0.15 to 0.4 of it, and some lie between.", "The hybrid's gaps of these glasses can miss those of real films by about 2 eV either way. Silica's is 9.9 eV against a measured 8.9 (Afanas'ev and Stesmans, 2000)."], "this_stack": {"electron_barrier_ev": null, "hole_barrier_ev": null, "r2scan_gap_at_one_k_point_ev": 0.186}, "mean_of_all_stacks": {"electron_barrier_ev": null, "hole_barrier_ev": null, "percent_with_a_gap": 20.0}, "partly_crystallised": false, "strongest_bragg_peak_of_the_cations": 0.159, "mean_atom_of_the_channel_faces": {"bonds_to_insulator_anions": 2.375, "bonds_to_insulator_cations": 0.062, "bonds_along_the_face": 0.0, "share_with_under_four_bonds": 0.062}, "largest_force_left_ev_angstrom": 0.124, "quench_ps": 14.4, "structure_from_learned_potential": {"lattice_angstrom": [[10.88, 0.0, 0.0], [0.0, 10.88, 0.0], [0.0, 0.0, 32.463]], "sites_fractional": [["Si", 0.9852, 0.0193, 0.4282], ["Si", 0.3201, 0.2746, 0.4312], ["Si", 0.0265, 0.5193, 0.4238], ["Si", 0.2095, 0.751, 0.4225], ["Si", 0.5351, 0.0297, 0.422], ["Si", 0.7741, 0.2038, 0.4307], ["Si", 0.4888, 0.5008, 0.4091], ["Si", 0.7107, 0.6597, 0.4402], ["Si", 0.1419, 0.3716, 0.3852], ["Si", 0.3861, 0.1287, 0.3792], ["Si", 0.1084, 0.8871, 0.3776], ["Si", 0.3583, 0.6404, 0.3776], ["Si", 0.6196, 0.3799, 0.3701], ["Si", 0.8788, 0.1313, 0.3729], ["Si", 0.6141, 0.8903, 0.3743], ["Si", 0.8635, 0.6213, 0.3843], ["Si", 0.0119, 0.259, 0.337], ["Si", 0.2502, 0.0019, 0.3378], ["Si", 0.9912, 0.7499, 0.338], ["Si", 0.2476, 0.4998, 0.3366], ["Si", 0.4996, 0.2469, 0.3333], ["Si", 0.7522, 0.001, 0.3344], ["Si", 0.4971, 0.7512, 0.336], ["Si", 0.7556, 0.5025, 0.3353], ["Si", 0.125, 0.125, 0.2932], ["Si", 0.375, 0.375, 0.2932], ["Si", 0.125, 0.625, 0.2932], ["Si", 0.375, 0.875, 0.2932], ["Si", 0.625, 0.125, 0.2932], ["Si", 0.875, 0.375, 0.2932], ["Si", 0.625, 0.625, 0.2932], ["Si", 0.875, 0.875, 0.2932], ["Si", 0.0, 0.0, 0.2514], ["Si", 0.25, 0.25, 0.2514], ["Si", 0.0, 0.5, 0.2514], ["Si", 0.25, 0.75, 0.2514], ["Si", 0.5, 0.0, 0.2514], ["Si", 0.75, 0.25, 0.2514], ["Si", 0.5, 0.5, 0.2514], ["Si", 0.75, 0.75, 0.2514], ["Si", 0.125, 0.375, 0.2095], ["Si", 0.375, 0.125, 0.2095], ["Si", 0.125, 0.875, 0.2095], ["Si", 0.375, 0.625, 0.2095], ["Si", 0.625, 0.375, 0.2095], ["Si", 0.875, 0.125, 0.2095], ["Si", 0.625, 0.875, 0.2095], ["Si", 0.875, 0.625, 0.2095], ["Si", 0.0, 0.25, 0.1676], ["Si", 0.25, 0.0, 0.1676], ["Si", 0.0, 0.75, 0.1676], ["Si", 0.25, 0.5, 0.1676], ["Si", 0.5, 0.25, 0.1676], ["Si", 0.75, 0.0, 0.1676], ["Si", 0.5, 0.75, 0.1676], ["Si", 0.75, 0.5, 0.1676], ["Si", 0.125, 0.125, 0.1257], ["Si", 0.375, 0.375, 0.1257], ["Si", 0.125, 0.625, 0.1257], ["Si", 0.375, 0.875, 0.1257], ["Si", 0.625, 0.125, 0.1257], ["Si", 0.875, 0.375, 0.1257], ["Si", 0.625, 0.625, 0.1257], ["Si", 0.875, 0.875, 0.1257], ["Si", 0.999, 0.9947, 0.0831], ["Si", 0.2446, 0.2523, 0.0803], ["Si", 0.0054, 0.4951, 0.085], ["Si", 0.2507, 0.7417, 0.0817], ["Si", 0.4986, 0.999, 0.0799], ["Si", 0.7554, 0.2455, 0.0827], ["Si", 0.499, 0.4977, 0.0848], ["Si", 0.7411, 0.7634, 0.0867], ["Si", 0.1187, 0.3817, 0.0353], ["Si", 0.3627, 0.1168, 0.0373], ["Si", 0.062, 0.8055, 0.0509], ["Si", 0.3839, 0.6222, 0.0401], ["Si", 0.6278, 0.3748, 0.0441], ["Si", 0.8875, 0.1272, 0.0393], ["Si", 0.6344, 0.8815, 0.0371], ["Si", 0.8956, 0.6534, 0.0557], ["Si", 0.0136, 0.2388, 0.9899], ["Si", 0.2326, 0.0499, 0.98], ["Si", 0.0287, 0.8403, 0.9826], ["Si", 0.2773, 0.4838, 0.9959], ["Si", 0.4804, 0.2666, 0.9999], ["Si", 0.7832, 0.9953, 0.9939], ["Si", 0.5265, 0.7337, 0.9972], ["Si", 0.7511, 0.5368, 0.0166], ["O", 0.0369, 0.3061, 0.6921], ["Al", 0.493, 0.7995, 0.581], ["Sn", 0.7496, 0.4787, 0.7235], ["O", 0.8997, 0.2496, 0.8604], ["Al", 0.9539, 0.8521, 0.5616], ["Sn", 0.5371, 0.2906, 0.7908], ["Sn", 0.989, 0.404, 0.8519], ["O", 0.8762, 0.268, 0.532], ["O", 0.9273, 0.4942, 0.7444], ["O", 0.7181, 0.34, 0.6126], ["O", 0.6449, 0.6277, 0.0001], ["O", 0.5368, 0.4097, 0.8386], ["Sn", 0.6851, 0.9799, 0.5706], ["O", 0.8321, 0.7879, 0.5296], ["O", 0.7864, 0.9506, 0.7545], ["O", 0.5769, 0.5961, 0.4344], ["Al", 0.893, 0.12, 0.514], ["Sn", 0.607, 0.8772, 0.7544], ["Sn", 0.961, 0.8789, 0.7433], ["O", 0.7481, 0.6356, 0.6199], ["O", 0.377, 0.3721, 0.9938], ["Sn", 0.4494, 0.0975, 0.9045], ["Sn", 0.7837, 0.1656, 0.9045], ["Sn", 0.1757, 0.7486, 0.5961], ["O", 0.3572, 0.274, 0.8063], ["O", 0.9401, 0.1831, 0.7719], ["Al", 0.781, 0.4837, 0.6021], ["Al", 0.4422, 0.4502, 0.7191], ["Sn", 0.8146, 0.8763, 0.8318], ["O", 0.14, 0.935, 0.975], ["O", 0.6091, 0.8681, 0.6172], ["O", 0.989, 0.4624, 0.4682], ["O", 0.1553, 0.336, 0.8379], ["O", 0.7809, 0.6414, 0.6974], ["O", 0.2679, 0.8364, 0.8275], ["O", 0.2726, 0.0302, 0.5348], ["Sn", 0.5414, 0.3448, 0.8974], ["O", 0.3164, 0.4795, 0.6859], ["O", 0.5935, 0.8411, 0.6932], ["O", 0.9682, 0.1567, 0.6233], ["O", 0.3014, 0.7376, 0.9056], ["O", 0.9764, 0.4822, 0.9078], ["Sn", 0.2489, 0.9447, 0.7732], ["Sn", 0.9325, 0.6687, 0.9055], ["O", 0.9737, 0.9395, 0.8068], ["O", 0.7572, 0.0198, 0.5148], ["O", 0.8877, 0.1365, 0.4587], ["O", 0.4714, 0.2894, 0.7293], ["O", 0.7937, 0.5159, 0.5501], ["Sn", 0.1067, 0.1826, 0.7367], ["O", 0.3278, 0.0122, 0.9421], ["O", 0.731, 0.0649, 0.9532], ["O", 0.8523, 0.0294, 0.8674], ["Sn", 0.2698, 0.0358, 0.604], ["Sn", 0.9214, 0.6588, 0.6544], ["Al", 0.8487, 0.4239, 0.9395], ["O", 0.9051, 0.4647, 0.6377], ["O", 0.4037, 0.401, 0.4342], ["O", 0.9206, 0.8327, 0.6819], ["O", 0.5868, 0.7074, 0.5496], ["O", 0.646, 0.1156, 0.6099], ["O", 0.2742, 0.5623, 0.8546], ["O", 0.4954, 0.5183, 0.9115], ["O", 0.5766, 0.0569, 0.7272], ["Sn", 0.5762, 0.5795, 0.8069], ["Al", 0.4311, 0.1363, 0.7123], ["Sn", 0.6379, 0.6555, 0.8976], ["O", 0.8775, 0.7437, 0.783], ["Sn", 0.6212, 0.6815, 0.6632], ["O", 0.4957, 0.9176, 0.8987], ["O", 0.6072, 0.1698, 0.8795], ["O", 0.4643, 0.3644, 0.6124], ["O", 0.1952, 0.3461, 0.749], ["Al", 0.578, 0.2626, 0.5937], ["O", 0.8913, 0.9, 0.9783], ["O", 0.9935, 0.0012, 0.531], ["O", 0.5354, 0.2149, 0.5437], ["O", 0.5167, 0.2254, 0.9523], ["O", 0.6087, 0.6952, 0.7613], ["O", 0.1102, 0.0551, 0.4534], ["O", 0.0166, 0.0376, 0.7091], ["Sn", 0.7756, 0.138, 0.741], ["O", 0.1399, 0.1671, 0.9742], ["O", 0.718, 0.586, 0.8462], ["O", 0.1601, 0.1, 0.7927], ["O", 0.0356, 0.7284, 0.9503], ["O", 0.7513, 0.3377, 0.4509], ["O", 0.7816, 0.5857, 0.9299], ["O", 0.2453, 0.8202, 0.465], ["Sn", 0.0005, 0.1062, 0.833], ["O", 0.678, 0.1816, 0.7906], ["Al", 0.7267, 0.6596, 0.5321], ["O", 0.9262, 0.2673, 0.9491], ["O", 0.3806, 0.0578, 0.8456], ["O", 0.3307, 0.2109, 0.4754], ["Sn", 0.8402, 0.4148, 0.4983], ["O", 0.7605, 0.5877, 0.4819], ["O", 0.538, 0.7345, 0.9433], ["O", 0.5026, 0.7028, 0.8507], ["O", 0.2842, 0.0837, 0.7281], ["O", 0.082, 0.6168, 0.6795], ["O", 0.4733, 0.9912, 0.4649], ["O", 0.5744, 0.5152, 0.6933], ["Al", 0.3972, 0.8399, 0.936], ["O", 0.6481, 0.1232, 0.4343], ["Sn", 0.434, 0.0966, 0.5132], ["Sn", 0.374, 0.5095, 0.6275], ["O", 0.9888, 0.7204, 0.6005], ["Sn", 0.2654, 0.4427, 0.8023], ["O", 0.1354, 0.8295, 0.7473], ["O", 0.3669, 0.2593, 0.8897], ["O", 0.113, 0.9229, 0.6203], ["O", 0.4169, 0.5069, 0.7712], ["O", 0.4493, 0.096, 0.6608], ["Sn", 0.4526, 0.8831, 0.8386], ["O", 0.1452, 0.566, 0.7739], ["O", 0.7845, 0.0699, 0.679], ["O", 0.5137, 0.9509, 0.5503], ["Al", 0.7989, 0.8823, 0.4853], ["O", 0.7973, 0.7844, 0.885], ["O", 0.476, 0.664, 0.6257], ["O", 0.2543, 0.5233, 0.9487], ["O", 0.1054, 0.8046, 0.541], ["O", 0.3349, 0.8423, 0.5941], ["O", 0.6361, 0.9022, 0.8174], ["O", 0.6551, 0.4382, 0.7725], ["O", 0.2327, 0.5765, 0.598], ["Sn", 0.972, 0.5935, 0.7974], ["Sn", 0.9527, 0.9914, 0.649], ["Sn", 0.609, 0.0093, 0.6618], ["O", 0.0482, 0.6986, 0.8571], ["O", 0.724, 0.3451, 0.9156], ["Sn", 0.8805, 0.2848, 0.6522], ["O", 0.772, 0.3025, 0.704], ["O", 0.8478, 0.4533, 0.9917], ["O", 0.1194, 0.6344, 0.4332], ["O", 0.4001, 0.825, 0.9895], ["O", 0.1384, 0.1176, 0.8714], ["O", 0.8523, 0.9338, 0.5972], ["O", 0.4296, 0.9007, 0.7752], ["Al", 0.2111, 0.7184, 0.8585], ["Sn", 0.1063, 0.4732, 0.7145], ["Al", 0.2656, 0.1912, 0.8465], ["O", 0.6923, 0.7977, 0.4577], ["Sn", 0.1518, 0.9403, 0.4999], ["Al", 0.3396, 0.5727, 0.9068], ["O", 0.9215, 0.9037, 0.4521]]}, "structure_after_r2scan": {"lattice_angstrom": [[10.88, 0.0, 0.0], [0.0, 10.88, 0.0], [0.0, 0.0, 32.463]], "sites_fractional": [["Si", 0.9808, 0.0284, 0.4305], ["Si", 0.3241, 0.2721, 0.4316], ["Si", 0.0291, 0.5183, 0.4241], ["Si", 0.2125, 0.7479, 0.4224], ["Si", 0.5395, 0.0264, 0.4227], ["Si", 0.7729, 0.2082, 0.4296], ["Si", 0.4957, 0.4937, 0.4098], ["Si", 0.7134, 0.6575, 0.4409], ["Si", 0.1441, 0.3699, 0.3854], ["Si", 0.3887, 0.126, 0.3792], ["Si", 0.1129, 0.8834, 0.3765], ["Si", 0.3624, 0.6362, 0.3779], ["Si", 0.6307, 0.3682, 0.3729], ["Si", 0.8828, 0.1282, 0.3721], ["Si", 0.6176, 0.8844, 0.3756], ["Si", 0.8637, 0.62, 0.3843], ["Si", 0.0132, 0.2596, 0.337], ["Si", 0.2513, 0.002, 0.3376], ["Si", 0.9911, 0.7485, 0.3379], ["Si", 0.2485, 0.4994, 0.3368], ["Si", 0.5017, 0.2481, 0.3338], ["Si", 0.7514, 0.9997, 0.3347], ["Si", 0.4973, 0.7499, 0.3362], ["Si", 0.7539, 0.5002, 0.3358], ["Si", 0.125, 0.125, 0.2932], ["Si", 0.375, 0.375, 0.2932], ["Si", 0.125, 0.625, 0.2932], ["Si", 0.375, 0.875, 0.2932], ["Si", 0.625, 0.125, 0.2932], ["Si", 0.875, 0.375, 0.2932], ["Si", 0.625, 0.625, 0.2932], ["Si", 0.875, 0.875, 0.2932], ["Si", 0.0, 0.0, 0.2514], ["Si", 0.25, 0.25, 0.2514], ["Si", 0.0, 0.5, 0.2514], ["Si", 0.25, 0.75, 0.2514], ["Si", 0.5, 0.0, 0.2514], ["Si", 0.75, 0.25, 0.2514], ["Si", 0.5, 0.5, 0.2514], ["Si", 0.75, 0.75, 0.2514], ["Si", 0.125, 0.375, 0.2095], ["Si", 0.375, 0.125, 0.2095], ["Si", 0.125, 0.875, 0.2095], ["Si", 0.375, 0.625, 0.2095], ["Si", 0.625, 0.375, 0.2095], ["Si", 0.875, 0.125, 0.2095], ["Si", 0.625, 0.875, 0.2095], ["Si", 0.875, 0.625, 0.2095], ["Si", 0.0, 0.25, 0.1676], ["Si", 0.25, 0.0, 0.1676], ["Si", 0.0, 0.75, 0.1676], ["Si", 0.25, 0.5, 0.1676], ["Si", 0.5, 0.25, 0.1676], ["Si", 0.75, 0.0, 0.1676], ["Si", 0.5, 0.75, 0.1676], ["Si", 0.75, 0.5, 0.1676], ["Si", 0.125, 0.125, 0.1257], ["Si", 0.375, 0.375, 0.1257], ["Si", 0.125, 0.625, 0.1257], ["Si", 0.375, 0.875, 0.1257], ["Si", 0.625, 0.125, 0.1257], ["Si", 0.875, 0.375, 0.1257], ["Si", 0.625, 0.625, 0.1257], ["Si", 0.875, 0.875, 0.1257], ["Si", 0.0001, 0.994, 0.0831], ["Si", 0.2451, 0.2536, 0.0802], ["Si", 0.0038, 0.4972, 0.085], ["Si", 0.2513, 0.742, 0.082], ["Si", 0.5012, 0.9989, 0.0798], ["Si", 0.7577, 0.2445, 0.0831], ["Si", 0.499, 0.4974, 0.0856], ["Si", 0.7427, 0.7633, 0.087], ["Si", 0.1221, 0.3882, 0.035], ["Si", 0.3678, 0.1216, 0.0375], ["Si", 0.0644, 0.8063, 0.0507], ["Si", 0.3881, 0.6256, 0.0411], ["Si", 0.6318, 0.3773, 0.0459], ["Si", 0.8931, 0.1299, 0.0385], ["Si", 0.6399, 0.8837, 0.0367], ["Si", 0.897, 0.6564, 0.0548], ["Si", 0.0216, 0.2437, 0.9906], ["Si", 0.2394, 0.0595, 0.98], ["Si", 0.0371, 0.8493, 0.9831], ["Si", 0.2841, 0.4887, 0.9973], ["Si", 0.4864, 0.2742, 0.0015], ["Si", 0.7895, 0.9975, 0.9942], ["Si", 0.5298, 0.7364, 0.9991], ["Si", 0.7523, 0.5386, 0.0171], ["O", 0.0552, 0.3131, 0.6922], ["Al", 0.5033, 0.7987, 0.5825], ["Sn", 0.7641, 0.4823, 0.7257], ["O", 0.9127, 0.2592, 0.8599], ["Al", 0.9624, 0.8528, 0.5612], ["Sn", 0.5512, 0.2959, 0.7936], ["Sn", 0.0038, 0.4119, 0.8542], ["O", 0.8863, 0.2684, 0.5328], ["O", 0.944, 0.5019, 0.7461], ["O", 0.7219, 0.3449, 0.6127], ["O", 0.6427, 0.6214, 0.9979], ["O", 0.5464, 0.4175, 0.8405], ["Sn", 0.6934, 0.9812, 0.5715], ["O", 0.8408, 0.7879, 0.5294], ["O", 0.7988, 0.9553, 0.7555], ["O", 0.5808, 0.5913, 0.4353], ["Al", 0.898, 0.121, 0.5144], ["Sn", 0.6189, 0.8831, 0.7557], ["Sn", 0.9735, 0.8824, 0.7439], ["O", 0.7569, 0.6379, 0.6208], ["O", 0.3836, 0.3774, 0.9916], ["Sn", 0.4658, 0.1062, 0.907], ["Sn", 0.7977, 0.1748, 0.9069], ["Sn", 0.1836, 0.7496, 0.5965], ["O", 0.3701, 0.2812, 0.8079], ["O", 0.9563, 0.191, 0.7733], ["Al", 0.7879, 0.4859, 0.6027], ["Al", 0.4539, 0.4556, 0.7209], ["Sn", 0.8258, 0.889, 0.833], ["O", 0.1431, 0.9485, 0.9734], ["O", 0.6182, 0.871, 0.6181], ["O", 0.9943, 0.4582, 0.4683], ["O", 0.1697, 0.3451, 0.8403], ["O", 0.794, 0.6435, 0.698], ["O", 0.2794, 0.8454, 0.8288], ["O", 0.2796, 0.0287, 0.5349], ["Sn", 0.5535, 0.354, 0.8996], ["O", 0.3269, 0.4835, 0.6875], ["O", 0.6038, 0.8437, 0.6945], ["O", 0.9809, 0.1597, 0.6237], ["O", 0.313, 0.7468, 0.9061], ["O", 0.9872, 0.491, 0.9091], ["Sn", 0.2618, 0.9498, 0.7738], ["Sn", 0.944, 0.6791, 0.9068], ["O", 0.9855, 0.9477, 0.8075], ["O", 0.7632, 0.0198, 0.5153], ["O", 0.892, 0.1397, 0.4588], ["O", 0.4847, 0.2958, 0.7314], ["O", 0.8022, 0.5175, 0.5507], ["Sn", 0.1217, 0.188, 0.7375], ["O", 0.3381, 0.0219, 0.9424], ["O", 0.7376, 0.0669, 0.9528], ["O", 0.8668, 0.04, 0.8687], ["Sn", 0.2829, 0.0331, 0.6042], ["Sn", 0.9324, 0.6606, 0.6545], ["Al", 0.8584, 0.4326, 0.9404], ["O", 0.9183, 0.4686, 0.6355], ["O", 0.4081, 0.3979, 0.4356], ["O", 0.9346, 0.8346, 0.6818], ["O", 0.5962, 0.7086, 0.5504], ["O", 0.6562, 0.1176, 0.6101], ["O", 0.2873, 0.5705, 0.8562], ["O", 0.5058, 0.5272, 0.9128], ["O", 0.5866, 0.0608, 0.728], ["Sn", 0.5897, 0.5867, 0.8094], ["Al", 0.4443, 0.144, 0.7132], ["Sn", 0.6492, 0.6652, 0.9004], ["O", 0.8921, 0.7486, 0.7846], ["Sn", 0.6323, 0.6836, 0.665], ["O", 0.5078, 0.9264, 0.9], ["O", 0.6208, 0.1793, 0.8807], ["O", 0.4669, 0.3634, 0.6123], ["O", 0.2064, 0.3534, 0.7517], ["Al", 0.5857, 0.2642, 0.5948], ["O", 0.8967, 0.9016, 0.9772], ["O", 1.0, 0.0006, 0.5293], ["O", 0.5412, 0.2144, 0.5447], ["O", 0.5312, 0.2336, 0.954], ["O", 0.6247, 0.7013, 0.7635], ["O", 0.1141, 0.0532, 0.4523], ["O", 0.0276, 0.0431, 0.7099], ["Sn", 0.7909, 0.1436, 0.7425], ["O", 0.1504, 0.1792, 0.9733], ["O", 0.7285, 0.5905, 0.8496], ["O", 0.174, 0.1039, 0.7929], ["O", 0.0509, 0.7399, 0.9494], ["O", 0.7506, 0.3345, 0.455], ["O", 0.7955, 0.5969, 0.9316], ["O", 0.25, 0.8191, 0.4643], ["Sn", 0.0148, 0.1149, 0.8335], ["O", 0.6904, 0.1855, 0.7917], ["Al", 0.7351, 0.6601, 0.5322], ["O", 0.9347, 0.2712, 0.9484], ["O", 0.397, 0.0678, 0.8472], ["O", 0.3353, 0.2076, 0.4759], ["Sn", 0.8469, 0.4143, 0.4996], ["O", 0.7667, 0.5861, 0.4823], ["O", 0.546, 0.7449, 0.9442], ["O", 0.5168, 0.7128, 0.8515], ["O", 0.2964, 0.0901, 0.7278], ["O", 0.0945, 0.6186, 0.6787], ["O", 0.4782, 0.9891, 0.4659], ["O", 0.5849, 0.5202, 0.6951], ["Al", 0.4064, 0.8499, 0.9371], ["O", 0.6534, 0.1184, 0.4351], ["Sn", 0.4416, 0.0963, 0.5139], ["Sn", 0.3834, 0.511, 0.6286], ["O", 0.9974, 0.7222, 0.6001], ["Sn", 0.2802, 0.4503, 0.8043], ["O", 0.1491, 0.835, 0.7474], ["O", 0.3809, 0.2668, 0.8914], ["O", 0.1236, 0.9246, 0.6202], ["O", 0.4299, 0.5146, 0.7726], ["O", 0.4634, 0.1045, 0.6614], ["Sn", 0.4648, 0.8924, 0.8402], ["O", 0.1618, 0.5755, 0.7756], ["O", 0.7957, 0.0685, 0.6792], ["O", 0.5223, 0.9515, 0.551], ["Al", 0.802, 0.882, 0.4856], ["O", 0.8097, 0.7931, 0.8853], ["O", 0.4876, 0.6646, 0.6269], ["O", 0.2613, 0.5335, 0.9502], ["O", 0.1153, 0.8064, 0.5412], ["O", 0.3448, 0.8417, 0.5949], ["O", 0.6473, 0.9139, 0.8186], ["O", 0.669, 0.444, 0.775], ["O", 0.2463, 0.5797, 0.5973], ["Sn", 0.9897, 0.6019, 0.7988], ["Sn", 0.9623, 0.9949, 0.6495], ["Sn", 0.6207, 0.0129, 0.663], ["O", 0.0608, 0.7025, 0.8573], ["O", 0.7371, 0.3564, 0.9142], ["Sn", 0.8986, 0.2909, 0.6532], ["O", 0.7889, 0.3068, 0.7048], ["O", 0.8457, 0.4503, 0.9921], ["O", 0.1206, 0.6339, 0.434], ["O", 0.4036, 0.8297, 0.9897], ["O", 0.1521, 0.1254, 0.8718], ["O", 0.8628, 0.9367, 0.5966], ["O", 0.4417, 0.9051, 0.7763], ["Al", 0.224, 0.7263, 0.8597], ["Sn", 0.123, 0.4803, 0.7159], ["Al", 0.2821, 0.1994, 0.849], ["O", 0.6946, 0.7943, 0.4595], ["Sn", 0.1593, 0.9411, 0.4991], ["Al", 0.3498, 0.5822, 0.9093], ["O", 0.9195, 0.9058, 0.4507]]}, "definitions": "The barrier for holes is the channel's valence edge less the insulator's, and that for electrons is the insulator's conduction edge less the channel's. By our own rule, the glass's valence edge passes over one filled level for every 20 anions, which in oxides usually puts it 0.2 to 0.7 eV under the highest, and with nitrogen can put it further. Its conduction edge passes over up to as many empty levels that are spread over fewer than ten atoms.", "notes_on_the_results": {"why_null": "Most of this design's stacks have no gap, so charge can cross their interfaces and pin the line-up. The mean barriers are left null, as are those of each stack with no gap."}, "run_times": ["r²SCAN and HSE06 on the channel's crystal in our DFT code (8 atoms): 26 s on 16 vCPUs (Intel Xeon).", "melt, quench and vibrations of the glass with PET-MAD, 6 runs (114 atoms): 1,437 to 2,734 s each on 4 vCPUs (AMD EPYC, Intel Xeon).", "r²SCAN relaxation of the glass in our DFT code, 6 runs (114 atoms): 235 to 470 s each on 16 vCPUs (AMD EPYC, Intel Xeon).", "levels of the glass in our DFT code, once with HSE06 and twice with dielectric-dependent PBE0, 6 runs (114 atoms): 297 to 503 s each on 16 vCPUs (AMD EPYC, Intel Xeon).", "melt and quench of the insulator on the channel with PET-MAD, 10 runs (235 atoms): 622 to 3,189 s each on 16 vCPUs (AMD EPYC, Intel Xeon).", "r²SCAN relaxation of the stack in our DFT code, 10 runs (235 atoms): 167 to 335 s each on 16 vCPUs (AMD EPYC, Intel Xeon)."]}